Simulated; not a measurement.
{"formula": "Mg6In12Sn", "space_group": "R-3m", "property": "Mössbauer parameters", "of": {"nucleus": "119Sn"}, "method": {"name": "r²SCAN", "program": "dft", "known_error": "In our tests its isomer shifts missed 27 measured ones by 0.12 mm/s on average, and its splittings were typically a quarter off, and too large for tin(II)."}, "notes": ["The parameters are for atoms at rest. Velocities are for the γ ray of 23.87 keV. The splitting has the sign of eQVzz, for the excited level's tabulated quadrupole moment Q of −132 mb (Stone, IAEA, INDC(NDS)-0833, 2021).", "The isomer shift is against CaSnO₃ or SnO₂, from the density at the nucleus by a straight line that is fitted to the measured shifts of 27 sites. How well it ranks similar crystals hasn't been tested.", "Spin–orbit coupling is left out, which can move the gradients at and beside In and Sn. In our tests it moved some heavy elements' by next to nothing, and Bi's in Bi₂Se₃ by over half."], "structure": {"cell": {"a": 13.453, "c": 9.242}, "sites": [["Mg", "18h", 0.0893, 0.9107, 0.76], ["In", "18f", 0.2719, 0, 0], ["In", "18h", 0.1197, 0.8803, 0.4382], ["Sn", "3a", 0, 0, 0]], "relaxed_in": "r²SCAN", "starting_structure": "a calculated one from the Alexandria database"}, "values": {"sites": {"Sn": {"isomer_shift_mm_per_s": 2.42, "quadrupole_splitting_mm_per_s": 0.97, "Vzz_1e21_V_per_m2": -11.7, "asymmetry": 0, "Vzz_axis": "along c"}}}, "ground_state": {"method": "r²SCAN", "program": "dft", "energy_above_hull_meV_per_atom": 96, "magnetic_order": "none"}, "notes_on_the_results": {"notes": ["By Löwdin's projections, Sn's valence shell holds 1.73 s and 3.34 p electrons, of which the p orbital along the axis of Vzz holds 1.35 electrons, and the two across it 0.99 each on average. These counts move charge from anions to cations, so they compare only between sites with like neighbours, and to about 0.03 electron. In our tests such counts followed large changes of a gradient, but not always those of about 10%. In a few test crystals an s electron was worth about +3.6 mm/s of shift, and a p electron −0.4."]}, "run_times": {"this_property": ["r²SCAN single point with electric field gradients, 2 runs (19 atoms): 19 s (6×6×6 k-mesh) and 30 s (448 k-points) on 16 vCPUs (Intel Xeon).", "r²SCAN single point (19 atoms, 6×6×6 k-mesh): 29 s on 16 vCPUs (Intel Xeon).", "Together these used 21 vCPU-minutes."]}}